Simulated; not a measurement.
{"formula": "Sr3Cu4As4", "space_group": "P-3m1", "property": "relaxed structure and formation energy", "method": {"name": "r²SCAN", "program": "dft", "known_error": "On compounds other than oxides and halides in our tests, it missed measured formation enthalpies by 0.06 eV per atom and volumes by 1.6% on average. Its competing phases and elements may have used any of our builds. Put on one zero, their energies agreed within 0.13 meV per atom in nine of ten, but about one magnetic run in fifty ended in another state."}, "notes": ["A learned potential took the relaxation's first steps, and DFT finished it. No distortion of lower symmetry was looked for, except any that an order of spins or orbitals brings, so the crystal may be unstable against one.", "The hull is built from a list of measured and predicted phases of these elements, in the same method. Most of those were relaxed by a learned potential and then loosely by DFT, which in a few left the potential's cell as it was.", "In our tests the cohesive energies of 22 transition metals missed by 0.4 eV per atom on average, and a compound carries its elements' errors in proportion.", "The states at the Fermi level are averaged over about 0.1 eV.", "A label such as Sr1 counts that element's sites, in the structure's order.", "The formation energy is relative to fcc Sr (ferromagnetic in r²SCAN, unlike the real metal; the moments lower that metal by about 8 meV per Sr atom), fcc Cu and black As (not its usual form).", "Our list of phases has no other structure of this formula, so none was compared."], "structure": {"cell": {"a": 4.175, "c": 15.713}, "sites": [["Sr", "1a", 0, 0, 0], ["Sr", "2c", 0, 0, 0.2802], ["Cu", "2d", "1/3", "2/3", 0.141], ["Cu", "2d", "1/3", "2/3", 0.5577], ["As", "2d", "1/3", "2/3", 0.4052], ["As", "2d", "1/3", "2/3", 0.862]], "relaxed_in": "r²SCAN", "before_relaxation": {"source": "a calculated one from the Open Quantum Materials Database", "space_group": "P-3m1", "cell": {"a": 4.209, "c": 15.716}, "sites": [["Sr", "1a", 0, 0, 0], ["Sr", "2c", 0, 0, 0.2792], ["Cu", "2d", "1/3", "2/3", 0.1401], ["Cu", "2d", "1/3", "2/3", 0.5583], ["As", "2d", "1/3", "2/3", 0.4043], ["As", "2d", "1/3", "2/3", 0.8627]]}}, "values": {"formation_energy_eV_per_atom": -0.746, "energy_above_hull_meV_per_atom": 46, "cohesive_energy_eV_per_atom": 3.7, "band_gap_eV": 0.0, "states_at_fermi_level_per_eV_per_atom": 0.42, "unenhanced_sommerfeld_coefficient_mJ_per_K2_per_mol_of_atoms": 0.98, "density_g_per_cm3": 5.72, "volume_Å3_per_atom": 21.56, "magnetic_order": "none", "dimensions_of_bonding": 3, "is_polar": false, "nearest_neighbours_Å": {"Cu–As": 2.4, "Sr–As": 3.11}, "neighbours": {"Sr1": "6 As at 3.24 Å [SrAs₆ octahedron, angles 80 to 100°]", "Sr2": "6 As (3 at 3.11 and 3 at 3.29 Å) and 3 Cu at 3.25 Å [SrAs₆ octahedron, angles 79 to 98°]", "Cu1": "3 As at 2.41 Å [CuAs₃ trigonal plane]", "Cu2": "4 As (1 at 2.40 and 3 at 2.48 Å) and 3 Cu at 3.02 Å [CuAs₄ tetrahedron, angles 104 to 115°]", "As1": "4 Cu (1 at 2.40 and 3 at 2.48 Å) and 3 Sr at 3.11 Å", "As2": "3 Cu at 2.41 Å and 6 Sr (3 at 3.24 and 3 at 3.29 Å)"}, "lowest_mixture_of_other_formulas": [{"formula": "SrCuAs", "space_group": "P6_3/mmc", "share_of_atoms": 0.545, "formation_energy_eV_per_atom": -0.944, "structure_is_from": "the Materials Project"}, {"formula": "SrCu2As2", "space_group": "P4/nmm", "share_of_atoms": 0.455, "formation_energy_eV_per_atom": -0.609, "structure_is_by_analogy": true}], "energy_above_that_mixture_meV_per_atom": 46}, "notes_on_the_results": {"notes": ["Through its 6 As, Sr1 shares faces with 2 Sr, edges with 6 Sr and 6 Cu, and corners with 12 Sr (Sr–As–Sr 137°) and 6 Cu. Through its 6 As, Sr2 shares a face with 1 Sr, edges with 6 Sr and 6 Cu, and corners with 6 Sr (Sr–As–Sr 137°) and 9 Cu. Through its 3 As, Cu1 shares edges with 6 Sr, and corners with 6 Sr and 6 Cu (Cu–As–Cu 120°). Through its 4 As, Cu2 shares edges with 3 Sr and 3 Cu, and corners with 6 Sr and 6 Cu (Cu–As–Cu 115°).", "The relaxed crystal is itself among the listed phases, one from OQMD.", "No lower state came from starting with parallel or opposed spins."]}, "run_times": {"relaxation_and_ground_state": ["The learned potential PET-MAD, first guess at the structure, which DFT may not use (11 atoms): 14 s on 4 vCPUs (Intel Xeon).", "r²SCAN single point, 12 runs: from 6 s (11 atoms, 225 k-points, light settings) to 2.8 min (22 atoms, 144 k-points, spin-polarised, light settings) on 4 vCPUs, summing to 9.7 min.", "r²SCAN relaxation (11 atoms, 225 k-points, 5 steps): 36 s on 4 vCPUs (AMD EPYC).", "r²SCAN single point with band energies (11 atoms, 225 k-points, bands at 115 k-points): 23 s on 4 vCPUs (AMD EPYC 9R45).", "Together these used 44 vCPU-minutes."]}}